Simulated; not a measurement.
{"formula": "Sr4N2ICl", "space_group": "R-3m", "property": "relaxed structure and formation energy", "method": {"name": "r²SCAN+rVV10", "program": "dft"}, "notes": ["A learned potential took the relaxation's first steps, and DFT finished it. No distortion of lower symmetry was looked for, except any that an order of spins or orbitals brings, so the crystal may be unstable against one.", "The values with spin–orbit coupling rest on a further run, with no atom moved. All the others leave it out.", "The hull is built from a list of measured and predicted phases of these elements, in the same method. Most of those were relaxed by a learned potential and then loosely by DFT, which in a few left the potential's cell as it was.", "A label such as Sr1 counts that element's sites, in the structure's order.", "Our list of phases has no other structure of this formula, so none was compared.", "The gap in r²SCAN+rVV10 is typically 20 to 30% too narrow, by our tests."], "structure": {"cell": {"a": 3.935, "c": 44.026}, "sites": [["Sr", "6c", 0, 0, 0.1182], ["Sr", "6c", 0, 0, 0.3914], ["N", "6c", 0, 0, 0.2451], ["I", "3a", 0, 0, 0], ["Cl", "3b", 0, 0, 0.5]], "relaxed_in": "r²SCAN+rVV10", "before_relaxation": {"source": "a calculated one, made by putting other elements into a structure from the Materials Project or the Crystallography Open Database and relaxing it with the learned potential PET-OMat", "space_group": "R-3m", "cell": {"a": 3.979, "c": 44.65}, "sites": [["Sr", "6c", 0, 0, 0.1179], ["Sr", "6c", 0, 0, 0.3915], ["N", "6c", 0, 0, 0.2453], ["I", "3a", 0, 0, 0], ["Cl", "3b", 0, 0, 0.5]]}}, "values": {"formation_energy_eV_per_atom": -1.546, "energy_above_hull_meV_per_atom": 4, "cohesive_energy_eV_per_atom": 4.06, "band_gap_eV": 2.18, "gap_is_direct": true, "least_direct_gap_eV": 2.18, "density_g_per_cm3": 4.56, "volume_Å3_per_atom": 24.6, "magnetic_order": "none", "formation_energy_with_spin_orbit_eV_per_atom": -1.542, "band_gap_with_spin_orbit_eV": 2.16, "least_direct_gap_with_spin_orbit_eV": 2.16, "dimensions_of_bonding": 3, "is_polar": false, "nearest_neighbours_Å": {"Sr–N": 2.63, "Sr–Cl": 3.12, "Sr–I": 3.42}, "neighbours": {"Sr1": "3 N at 2.63 Å and 3 Cl at 3.12 Å [SrN₃Cl₃ octahedron, angles 78 to 97°]", "Sr2": "3 N at 2.63 Å and 3 I at 3.42 Å [SrN₃I₃ octahedron, angles 70 to 97°]", "N": "6 Sr at 2.63 Å", "I": "6 Sr at 3.42 Å", "Cl": "6 Sr at 3.12 Å"}, "shortest_distances_of_other_pairs_Å": {"Sr–Sr": 3.49}, "lowest_mixture_of_other_formulas": [{"formula": "Sr2NCl", "space_group": "R-3m", "share_of_atoms": 0.5, "formation_energy_eV_per_atom": -1.751, "structure_is_from": "the Materials Project"}, {"formula": "Sr2NI", "space_group": "R-3m", "share_of_atoms": 0.5, "formation_energy_eV_per_atom": -1.35, "structure_is_from": "the Materials Project"}], "energy_above_that_mixture_meV_per_atom": 4}, "notes_on_the_results": {"notes": ["Through its 3 N and 3 Cl, Sr1 shares edges with 12 Sr, and corners with 6 Sr (Sr–N/Cl–Sr 180°). Through its 3 N and 3 I, Sr2 shares edges with 12 Sr, and corners with 6 Sr (Sr–N/I–Sr 180°).", "The formation energy is relative to fcc Sr (ferromagnetic in r²SCAN+rVV10, unlike the real metal; the moments lower that metal by about 8 meV per Sr atom), N₂ molecules, solid I₂ and Cl₂ molecules.", "The relaxed crystal is itself among the listed phases, one built by analogy with a form of Sr₄N₂IBr.", "No moments survive from a start with parallel spins.", "The band gap is direct, at the zone-boundary point k = (0, 0.5, 1). Here k is in the reciprocal axes of the conventional cell."], "on_the_method": {"known_error": "On compounds with a large volume per atom in our tests, it missed measured formation enthalpies by 0.06 eV per atom and volumes by 1.7% on average. Its competing phases and elements may have used any of our builds. Put on one zero, their energies agreed within 0.13 meV per atom in nine of ten, but about one magnetic run in fifty ended in another state."}}, "run_times": {"relaxation_and_ground_state": ["The learned potential PET-MAD, first guess at the structure, which DFT may not use (8 atoms): 13 s on 4 vCPUs (Intel Xeon).", "r²SCAN+rVV10 single point, 3 runs (8 atoms): from 10 s (200 k-points) to 17 s (64 k-points, spin-polarised) on 4 vCPUs (Intel Xeon), summing to 38 s.", "r²SCAN+rVV10 relaxation (8 atoms, 64 k-points, 5 steps): 14 s on 4 vCPUs (Intel Xeon).", "r²SCAN+rVV10 single point with band energies, 3 runs (8 atoms, 64 k-points): from 11 s (bands at 37 k-points) to 18 s (bands at 19 k-points) on 4 vCPUs (Intel Xeon), summing to 41 s.", "r²SCAN+rVV10+SOC single point with band energies (8 atoms, 49 k-points, bands at 7 k-points): 6 s on 16 vCPUs (Intel Xeon).", "Together these used 8.7 vCPU-minutes."]}}